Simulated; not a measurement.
{"title": "On fluorinated β-Ga₂O₃(010), with 11.6 F per nm², one Ga atom takes 3 hfac in exchange for the surface's halide", "sort": "ligand exchange", "process": "A model of a step in thermal atomic layer etching. Materials and reagents are varied systematically, so this pair needn't be a known or workable etch.", "surface": "fluorinated β-Ga₂O₃(010), with 11.6 F per nm². The reacting atom is one of the top Ga atoms, chosen for its bonds to F. It starts with 3 F and 2 O as neighbours, of which no F is terminal.", "notation": "Each energy is that of its equation's right side less the left, so it's negative where energy is released. What isn't in square brackets is a gas. hfac is hexafluoroacetylacetonate.", "series": [{"series": "On fluorides and fluorinated surfaces, a metal atom takes 3 hfac in exchange for the surface's halide", "what_changes": "the surface", "here": "fluorinated β-Ga₂O₃(010), with 11.6 F per nm²"}, {"series": "On fluorinated β-Ga₂O₃(010), with 11.6 F per nm², one Ga atom takes 3 of an anionic ligand in exchange for the surface's halide", "what_changes": "the ligand", "here": "hfac"}, {"series": "On fluorinated β-Ga₂O₃(010), with 11.6 F per nm², one Ga atom takes one hfac after another", "what_changes": "their number", "here": 3}, {"series": "On fluorides and fluorinated surfaces, a metal atom takes as many hfac as its valence", "what_changes": "the surface", "here": "fluorinated β-Ga₂O₃(010), with 11.6 F per nm²"}], "method": {"slab": "The slab was cut from the bulk crystal, with 6 planes, of which the lowest 2 are held. Some of the top layer's O were each exchanged for two F, at places that were sought with the learned potential PET-MAD and ranked in r²SCAN+rVV10. Its back has the same ending, which is held too. For this record DFT relaxed all but the 48 held atoms of the slab's 136 (Ga₄₈O₅₆F₃₂), in a periodic cell of 11.59 by 12.21 Å at 104° (1.37 nm²) that is 30 Å high.", "dft": "Plane-wave PAW DFT in our DFT code, with a cutoff of 570 eV (around which the plane waves fade out), the Γ point alone, Gaussian smearing of 0.02 eV and a dipole correction. Each gas is one molecule in a box, at the same cutoff. Structures were converged on r²SCAN+rVV10's own forces, to 0.03 eV/Å unless a doubt says otherwise, by our optimiser, in which a learned potential only chooses the next point. Each energy is then a single point with a search for lower electronic states, magnetic ones included. The values in HSE06-D3(BJ), rev-vdW-DF2, RPBE and ωB97M-V are such single points on r²SCAN+rVV10's structures, and not those methods' own minima or saddles. RPBE has no dispersion term, so can put a state that dispersion binds, as it does a large adsorbed molecule, far too high.", "search": "Each changed surface was searched with the potential PET-MAD-S 1.6, learned from r²SCAN without spin, with D3(BJ) added, in 528 to 624 relaxations from random starts, short hot dynamics, ligands placed anew and hops of anions. Only forms in which every ligand is whole and bonded to the reacting atom, and no other metal atom has moved by over 1.6 Å, were counted. Those counts include a deeper search, from new starts and with more moves of anions, for the surface with 2 hfac on its Ga atom and 2 F fewer, the surface with 3 hfac on its Ga atom and 3 F fewer and the surface without its Ga atom and 3 F. The vacancy was also searched without the limit on moves. More starts were then made from these states' forms and their relatives' (with other ligands, or more or fewer, on this slab or a like one), and most were first relaxed and ranked with a second learned potential. Such a start led DFT to the given form of [the surface with 3 hfac on its Ga atom and 3 F fewer]. This record's counts and times leave out that ranking, and the starts that weren't kept. Molecules' shapes and spins were searched with the learned potential OrbMol-v2. DFT relaxed the lowest one or few of each, and its own lowest is given. A lower form may exist."}, "known_errors": ["This sort missed our check against the temperatures at which chlorosilanes and TiCl₄ begin to etch fluoride powders, which tests only an order. Over 17 cases, the energy of an atom's whole removal from one flat face in r²SCAN+rVV10 put 28 of 38 like pairs (74%) in the measured order, where the mark was 75% and chance gives 50%. Those cases rest on seven slabs, and no other ligand or sort of surface was tested.", "A search with twice the effort and another seed led DFT to a form of one of the changed surfaces over 0.1 eV lower in 11 of 46 repeated cases (by up to 1.33 eV). Those repeats were made without any deeper search. On halides, slabs with 1.5 to 2.1 times the atoms changed 12 cases' energies by 0.076 eV on average (2.1% of their mean size), and by at most 0.22. VASP, on the same structures and where it found the same total moments, changed 26 cases' energies by 0.035 eV on average (1.3% of their mean size), and by at most 0.18. A finer k-mesh changed 24 cases' energies by 0.007 eV on average (0.2% of their mean size), and by at most 0.08.", "With two or more ligands on the atom, one search alone can miss a far lower form. ", "Molecules and crystals passed our check of the changes between like cases, against measured or tabulated enthalpies, which include the vibrations that these energies lack. r²SCAN+rVV10's mean errors, with their shares of the enthalpies' mean size, were 0.17 eV (5%) for 19 sublimations of halides, 0.10 eV (9%) for 13 gaseous dimers and adducts, 0.31 eV (33%) for 9 gas reactions that each exchange two to four F for Cl (half of it from InF₃ alone) and 0.33 eV (35%) for 4 reactions that form gaseous acetylacetonates. In the first two groups its values mostly lie above the enthalpies. On r²SCAN+rVV10's structures the four shares were 4, 8, 50 and 52% in HSE06-D3(BJ); 11, 10, 39 and 46% in rev-vdW-DF2; 43, 42, 41 and 53% in RPBE; 4, 5, 35 and 24% in ωB97M-V.", "Energies are electronic ones, extrapolated to no smearing, with no zero-point, thermal or entropy terms and no spin–orbit coupling. They hold for this slab and coverage, and the slab's size wasn't varied for this case.", "These are differences between minima. No barrier was calculated, nor any decomposition of the ligands, and each gas is the one written molecule, though some would condense or form larger ones."], "doubts": ["Some of these results are doubtful; see the notes after them."], "values": [{"quantity": "energy to take up the last ligand from its acid", "definition": "[the surface with 2 hfac on its Ga atom and 2 F fewer] + Hhfac → [the surface with 3 hfac on its Ga atom and 3 F fewer] + HF", "eV": {"r²SCAN+rVV10": 0.62, "HSE06-D3(BJ)": 0.59, "rev-vdW-DF2": 0.55, "RPBE": 1.08, "ωB97M-V": 0.48}, "agreement": "The 4 methods with dispersion agree on the sign, and span 0.14 eV, or 23% of r²SCAN+rVV10's value. RPBE, without dispersion, has the same sign as r²SCAN+rVV10."}, {"quantity": "energy for the atom to leave with its ligands", "definition": "[the surface with 3 hfac on its Ga atom and 3 F fewer] → [the surface without its Ga atom and 3 F] + Ga(hfac)₃", "eV": {"r²SCAN+rVV10": 3.21, "HSE06-D3(BJ)": 2.35, "rev-vdW-DF2": 2.06, "RPBE": -1.82, "ωB97M-V": 3.25}, "agreement": "The 4 methods with dispersion agree on the sign, and span 1.19 eV, or 37% of r²SCAN+rVV10's value. RPBE, without dispersion, has the opposite sign to r²SCAN+rVV10."}, {"quantity": "energy for the atom to leave as its plain halide", "definition": "[the starting surface] → [the surface without its Ga atom and 3 F] + GaF₃", "eV": {"r²SCAN+rVV10": 4.97, "HSE06-D3(BJ)": 4.35, "rev-vdW-DF2": 3.98, "RPBE": 2.21, "ωB97M-V": 4.9}, "agreement": "The 4 methods with dispersion agree on the sign, and span 0.99 eV, or 20% of r²SCAN+rVV10's value. RPBE, without dispersion, has the same sign as r²SCAN+rVV10."}, {"quantity": "energy of the whole removal from this site", "definition": "[the starting surface] + 3 Hhfac → [the surface without its Ga atom and 3 F] + Ga(hfac)₃ + 3 HF", "eV": {"r²SCAN+rVV10": 3.37, "HSE06-D3(BJ)": 2.93, "rev-vdW-DF2": 2.79, "RPBE": 1.84, "ωB97M-V": 3.31}, "agreement": "The 4 methods with dispersion agree on the sign, and span 0.58 eV, or 17% of r²SCAN+rVV10's value. RPBE, without dispersion, has the same sign as r²SCAN+rVV10."}, {"quantity": "energy of the vacancy's healing", "definition": "[the surface without its Ga atom and 3 F] → [the surface without its Ga atom and 3 F, with its other metal atoms free to change sites]", "eV": {"r²SCAN+rVV10": -1.22, "HSE06-D3(BJ)": -1.05, "rev-vdW-DF2": -0.94, "RPBE": -0.64, "ωB97M-V": -1.12}, "agreement": "The 4 methods with dispersion agree on the sign, and span 0.28 eV, or 23% of r²SCAN+rVV10's value. RPBE, without dispersion, has the same sign as r²SCAN+rVV10."}], "notes": ["In the search for the surface with 2 hfac on its Ga atom and 2 F fewer, the learned potential met a form 1.46 eV below its own lowest, in which a ligand was no longer bonded to the reacting atom, and which DFT didn't calculate. That form was passed over, so the state may be metastable.", "In the search for the surface with 3 hfac on its Ga atom and 3 F fewer, the learned potential met a form 2.50 eV below the given one, in which a ligand was no longer bonded to the reacting atom, and which DFT didn't calculate. That form was passed over, so the state may be metastable.", "With 3 hfac, the Ga atom has moved 5.3 Å from its site, and is already partly removed.", "The energies of leaving and removal are to the vacancy at the atom's own site. Adding the energy of healing gives them once its neighbours have moved."], "states": {"about": "All of these are r²SCAN+rVV10's, unless a key names another method. An atom's number is its place in the cell, and a bonded neighbour is any atom within about 1.3 times the sum of the covalent radii. A slab's gap and edges are those of the whole thin slab at its k-points, surface states and underside included, so they aren't the material's own. Where a molecule has no bound empty level, its LUMO is a state of its box. The dipole is the whole cell's, and is positive where its positive end is on top. Numbers differ from state to state. Positions are those of the reacting atom, its ligands and their bonded neighbours, or of the atoms around a vacancy, with the vacuum along +z.", "each": [{"state": "the starting surface", "formula": "Ga₄₈O₅₆F₃₂", "bonded_neighbours_Å": {"Ga125": "O102 1.85, O116 1.87, F109 1.93, F131 1.94, F129 1.98"}, "bonds_that_tie_it_to_the_surface_Å": {"Ga125": [1.85, 1.87, 1.93, 1.94, 1.98]}, "bader_charges_e": {"Ga125": 2.11}, "gap_eV": {"r²SCAN+rVV10": 3.34, "HSE06-D3(BJ)": 4.58}, "band_edges_from_the_vacuum_eV": {"r²SCAN+rVV10": {"highest_filled": -8.92, "lowest_empty": -5.59}, "HSE06-D3(BJ)": {"highest_filled": -9.83, "lowest_empty": -5.24}}, "dipole_e_Å": 0.0, "positions_Å": "O102 4.33 -0.01 13.62; F109 5.69 2.14 14.81; O116 2.88 2.11 14.84; Ga125 4.26 0.91 15.23; F129 5.79 0.00 16.08; F131 2.89 0.00 16.27"}, {"state": "the surface with 2 hfac on its Ga atom and 2 F fewer", "formula": "Ga₄₈C₁₀H₂O₆₀F₄₂", "other_starts_relaxed_by_dft_lie_higher_by_eV": [0.11, 0.11, 0.13, 0.13], "bonded_neighbours_Å": {"Ga125": "O116 1.84, O102 1.91, O149 1.92, O135 2.07, F129 1.89"}, "bonds_that_tie_it_to_the_surface_Å": {"Ga125": [1.84, 1.89, 1.91]}, "ligands'_bonds_to_metal_atoms_Å": ["hfac: O135–Ga125 2.07, O135–Ga127 2.17, O147–Ga125 2.52, O147–Ga126 2.00", "hfac: O149–Ga125 1.92, O161–Ga119 2.03"], "rise_from_its_starting_place_Å": 0.11, "bader_charges_e": {"Ga125": 2.09, "O135": -1.22, "O147": -1.2, "O149": -1.26, "O161": -1.21, "sum over the ligands": -1.36}, "gap_eV": {"r²SCAN+rVV10": 1.86, "HSE06-D3(BJ)": 2.68}, "dipole_e_Å": 0.71}, {"state": "the surface with 3 hfac on its Ga atom and 3 F fewer", "formula": "Ga₄₈C₁₅H₃O₆₂F₄₇", "other_starts_relaxed_by_dft_lie_higher_by_eV": [0.12, 0.28, 0.38, 0.42], "bonded_neighbours_Å": {"Ga125": "F111 1.84, O146 1.90, O134 1.94, O174 1.95, O148 2.01"}, "bonds_that_tie_it_to_the_surface_Å": {"Ga125": [1.84]}, "ligands'_bonds_to_metal_atoms_Å": ["hfac: O134–Ga125 1.94, O146–Ga125 1.90", "hfac: O148–Ga125 2.01, O148–Ga127 2.33, O160–Ga128 1.98", "hfac: O162–Ga120 1.98, O162–Ga125 2.48, O174–Ga125 1.95"], "rise_from_its_starting_place_Å": 1.69, "bader_charges_e": {"Ga125": 2.1, "O134": -1.21, "O146": -1.21, "O148": -1.25, "O160": -1.2, "O162": -1.21, "O174": -1.22, "sum over the ligands": -2.0}, "gap_eV": {"r²SCAN+rVV10": 2.75, "HSE06-D3(BJ)": 3.65}, "band_edges_from_the_vacuum_eV": {"r²SCAN+rVV10": {"highest_filled": -7.49, "lowest_empty": -4.74}, "HSE06-D3(BJ)": {"highest_filled": -8.04, "lowest_empty": -4.39}}, "dipole_e_Å": 1.09, "positions_Å": "F111 0.03 -2.15 15.10; Ga120 2.82 -3.76 14.78; Ga125 0.26 -2.12 16.92; Ga127 2.80 -0.14 14.78; Ga128 -1.67 1.13 15.24; O134 -0.64 -3.82 17.10; C135 -1.53 -4.02 17.99; C136 -1.75 -5.50 18.33; F137 -1.64 -6.29 17.27; F138 -0.76 -5.84 19.20; F139 -2.91 -5.72 18.94; C140 -2.19 -3.06 18.75; C141 -1.95 -1.71 18.58; C142 -2.64 -0.71 19.52; F143 -3.61 -1.27 20.24; F144 -1.70 -0.25 20.37; F145 -3.14 0.33 18.86; O146 -1.13 -1.16 17.77; H147 -2.94 -3.38 19.46; O148 1.41 -0.51 16.61; C149 1.84 0.26 17.58; C150 3.32 0.00 17.91; F151 3.53 -1.27 18.27; F152 4.04 0.20 16.76; F153 3.82 0.80 18.84; C154 1.18 1.23 18.25; C155 -0.13 1.71 17.96; C156 -0.68 2.78 18.96; F157 -0.06 3.95 18.73; F158 -0.39 2.41 20.22; F159 -1.98 2.93 18.85; O160 -0.86 1.41 17.02; H161 1.71 1.73 19.06; O162 2.13 -3.73 16.63; C163 2.78 -4.21 17.63; C164 4.18 -4.80 17.35; F165 5.01 -4.52 18.35; F166 4.65 -4.17 16.25; F167 4.17 -6.11 17.16; C168 2.41 -4.13 18.96; C169 1.54 -3.15 19.42; C170 1.36 -2.95 20.93; F171 1.99 -3.89 21.65; F172 0.06 -2.99 21.23; F173 1.84 -1.75 21.28; O174 0.94 -2.27 18.74; H175 2.98 -4.69 19.68"}, {"state": "Hhfac", "formula": "C₅H₂O₂F₆", "bonded_neighbours_Å": {"H1": "O14 1.01"}, "bader_charges_e": {"H1": 0.65, "O14": -1.16}}, {"state": "HF", "formula": "HF", "bonded_neighbours_Å": {"H1": "F2 0.92"}, "bader_charges_e": {"H1": 0.72, "F2": -0.72}}, {"state": "the surface without its Ga atom and 3 F", "formula": "Ga₄₇O₅₆F₂₉", "other_starts_relaxed_by_dft_lie_higher_by_eV": [0.31], "bonded_neighbours_Å": {"Ga125": "F129 1.74, O103 1.90, O102 1.94, O115 1.96, O113 2.07", "O115": "Ga117 1.78, Ga99 1.89, Ga125 1.96", "O102": "Ga81 1.84, Ga98 1.87, Ga125 1.94", "Ga117": "F131 1.72, F110 1.94, O115 1.78, O90 1.88", "F129": "Ga125 1.74", "F127": "Ga124 1.72", "Ga97": "O112 1.91, O101 1.92, O85 1.93, O105 2.07, O73 2.13, F110 1.94", "Ga124": "F127 1.72, F109 1.87, O114 1.83, O101 1.87"}, "gap_eV": {"r²SCAN+rVV10": 3.19, "HSE06-D3(BJ)": 4.46}, "dipole_e_Å": -0.48, "positions_Å": "Ga97 4.27 13.74 13.60; O102 1.35 11.76 13.66; O115 -0.17 13.72 14.86; Ga117 1.11 14.94 15.05; Ga124 4.48 10.82 15.21; Ga125 -0.06 11.77 14.98; F127 4.19 11.77 16.62; F129 -0.16 11.69 16.72"}, {"state": "Ga(hfac)₃", "formula": "GaC₁₅H₃O₆F₁₈", "bonded_neighbours_Å": {"Ga1": "O30 1.95, O42 1.95, O28 1.95, O2 1.96, O16 1.96, O14 1.96"}, "bader_charges_e": {"Ga1": 2.1, "O2": -1.2, "O14": -1.2, "O16": -1.2, "O28": -1.2, "O30": -1.2, "O42": -1.2}, "homo_lumo_gap_eV": {"r²SCAN+rVV10": 3.34, "HSE06-D3(BJ)": 4.19}, "positions_Å": "Ga1 11.22 10.17 10.18; O2 10.80 8.73 8.92; C3 9.72 8.08 8.89; C4 9.75 6.91 7.90; F5 10.04 7.35 6.67; F6 10.71 6.04 8.26; F7 8.59 6.25 7.85; C8 8.56 8.33 9.62; C9 8.45 9.43 10.46; C10 7.15 9.66 11.24; F11 7.40 9.61 12.55; F12 6.21 8.75 10.96; F13 6.65 10.87 10.95; O14 9.33 10.30 10.70; H15 7.71 7.67 9.50; O16 11.44 8.81 11.58; C17 11.46 9.05 12.82; C18 11.35 7.78 13.67; F19 12.34 6.94 13.37; F20 10.19 7.17 13.42; F21 11.41 8.04 14.98; C22 11.54 10.29 13.44; C23 11.65 11.47 12.70; C24 11.83 12.80 13.44; F25 12.99 13.37 13.07; F26 11.85 12.66 14.77; F27 10.84 13.64 13.12; O28 11.62 11.60 11.45; H29 11.56 10.34 14.52; O30 13.10 9.99 9.71; C31 13.67 10.58 8.75; C32 15.15 10.21 8.62; F33 15.80 10.52 9.75; F34 15.27 8.89 8.41; F35 15.75 10.84 7.60; C36 13.11 11.49 7.85; C37 11.78 11.88 7.95; C38 11.22 12.89 6.94; F39 10.20 12.34 6.27; F40 10.77 13.97 7.58; F41 12.13 13.29 6.05; O42 10.92 11.51 8.79; H43 13.73 11.91 7.07"}, {"state": "GaF₃", "formula": "GaF₃", "bonded_neighbours_Å": {"Ga1": "F4 1.72, F2 1.72, F3 1.72"}, "bader_charges_e": {"Ga1": 2.07, "F4": -0.69}}, {"state": "the surface without its Ga atom and 3 F, with its other metal atoms free to change sites", "formula": "Ga₄₇O₅₆F₂₉", "other_starts_relaxed_by_dft_lie_higher_by_eV": [0.27, 0.5], "bonded_neighbours_Å": {"Ga124": "O112 1.88, O114 1.89, O102 1.91, O103 1.95, F127 1.94", "O114": "Ga116 1.81, Ga124 1.89, Ga99 1.94", "O102": "Ga81 1.82, Ga98 1.89, Ga124 1.91", "Ga116": "F130 1.72, F126 1.92, O114 1.81, O90 1.85", "F127": "Ga125 1.87, Ga124 1.94", "Ga97": "O85 1.89, O111 1.89, O101 1.93, O105 2.02, O73 2.20, F126 1.94", "Ga98": "O86 1.87, O112 1.88, O102 1.89, O107 1.96, O74 1.98", "Ga125": "F128 1.86, F127 1.87, F110 1.90, F109 1.90, O103 2.02, O104 2.03"}, "gap_eV": {"r²SCAN+rVV10": 3.37, "HSE06-D3(BJ)": 4.61}, "dipole_e_Å": -0.31}]}, "notes_on_the_results": {"doubts": ["In the surface with 3 hfac on its Ga atom and 3 F fewer the ligands come within 2.7 Å of their periodic images, so its energy is that of a crowded layer."]}, "run_times": ["r²SCAN+rVV10 relaxation in our DFT code, with the learned potential PET-MAD choosing the steps, 17 runs (132 to 175 atoms): 33 to 250 s each on 16 vCPUs (AMD EPYC, AMD EPYC 9755, Intel Xeon).", "r²SCAN+rVV10 single point in our DFT code, with a search for lower electronic states, 17 runs (132 to 175 atoms): 56 to 468 s each on 16 vCPUs (AMD EPYC, AMD EPYC 9755, Intel Xeon).", "search for low forms with the learned potential PET-MAD and D3(BJ), 7 runs (132 to 175 atoms): 1,582 to 7,778 s each on 16 vCPUs (AMD EPYC, Intel Xeon).", "search for low forms with the learned potential PET-MAD and D3(BJ), 3 runs (132 to 136 atoms): 1,759 to 1,982 s each on 32 vCPUs (AMD EPYC, Intel Xeon).", "rev-vdW-DF2 single point in our DFT code, with a search for lower electronic states, 5 runs (132 to 175 atoms): 44 to 182 s each on 16 vCPUs (AMD EPYC, AMD EPYC 9755).", "RPBE single point in our DFT code, with a search for lower electronic states, 5 runs (132 to 175 atoms): 32 to 127 s each on 16 vCPUs (AMD EPYC, AMD EPYC 9755).", "HSE06-D3(BJ) single point in our DFT code, with a search for lower electronic states, 3 runs (132 to 136 atoms): 14 to 20 s each on one H200.", "ωB97M-V single point in our DFT code, with a search for lower electronic states, 3 runs (132 to 136 atoms): 28 to 46 s each on one H200.", "HSE06-D3(BJ) single point in our DFT code, with a search for lower electronic states (162 atoms): 1,071 s on 16 vCPUs (Intel Xeon).", "ωB97M-V single point in our DFT code, with a search for lower electronic states (162 atoms): 2,049 s on 16 vCPUs (AMD EPYC).", "HSE06-D3(BJ) single point in our DFT code, with a search for lower electronic states (175 atoms): 23 s on one H100.", "ωB97M-V single point in our DFT code, with a search for lower electronic states (175 atoms): 46 s on one H100.", "search for a molecule's low forms with the learned potential OrbMol-v2, 4 runs (2 to 43 atoms): 16 to 526 s each on 8 vCPUs (AMD EPYC).", "r²SCAN+rVV10 relaxation of a molecule in our DFT code, with the learned potential OrbMol-v2 choosing the steps, 4 runs (2 to 43 atoms): 12 to 105 s each on 16 vCPUs (AMD EPYC).", "r²SCAN+rVV10 single point of a molecule in our DFT code, with a search for lower electronic states, 2 runs (15 to 43 atoms): 29 to 116 s each on 16 vCPUs (AMD EPYC).", "rev-vdW-DF2 single point of a molecule in our DFT code, with a search for lower electronic states, 2 runs (15 to 43 atoms): 20 to 94 s each on 16 vCPUs (AMD EPYC).", "RPBE single point of a molecule in our DFT code, with a search for lower electronic states, 2 runs (15 to 43 atoms): 13 to 46 s each on 16 vCPUs (AMD EPYC).", "HSE06-D3(BJ) single point of a molecule in our DFT code, with a search for lower electronic states, 2 runs (15 to 43 atoms): 19 to 22 s each on one H200.", "ωB97M-V single point of a molecule in our DFT code, with a search for lower electronic states, 2 runs (15 to 43 atoms): 22 to 44 s each on one H200.", "r²SCAN+rVV10 single point of a molecule in our DFT code, with a search for lower electronic states, 2 runs (2 to 4 atoms): 29 to 32 s each on 8 vCPUs (AMD EPYC).", "rev-vdW-DF2 single point of a molecule in our DFT code, with a search for lower electronic states, 2 runs (2 to 4 atoms): 18 to 20 s each on 8 vCPUs (AMD EPYC).", "RPBE single point of a molecule in our DFT code, with a search for lower electronic states, 2 runs (2 to 4 atoms): 9 to 10 s each on 8 vCPUs (AMD EPYC).", "HSE06-D3(BJ) single point of a molecule in our DFT code, with a search for lower electronic states, 2 runs (2 to 4 atoms): 19 to 23 s each on 8 vCPUs (AMD EPYC).", "ωB97M-V single point of a molecule in our DFT code, with a search for lower electronic states, 2 runs (2 to 4 atoms): 61 to 66 s each on 8 vCPUs (AMD EPYC)."]}